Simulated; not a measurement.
{"material": "amorphous Al₄₉Si₃₂Hf₁₉ oxynitride with 20% N", "nominal_atomic_percent": {"Al": 18.88, "Hf": 7.32, "N": 12.29, "O": 49.18, "Si": 12.33}, "how_its_cells_were_made": "The learned potential PET-MAD-S 1.6 cooled 6 melts of about 97 atoms (starting temperature 3700 to 4300 K) at 81 to 95 K/ps, with its pressure corrected to DFT's, to 45% of their starting temperature, and then to 300 K in a few ps. VASP, in r²SCAN+rVV10 without spin, then relaxed each glass's atoms and volume at 0 K. Springs kept the hot anions from pairing. So fast a quench leaves more disorder than a real glass has, and the composition may really crystallise or unmix.", "cell": "Number 5 of 6. One cell's values scatter about the glass's.", "atoms_in_the_cell": {"Al": 18, "Hf": 7, "N": 12, "O": 47, "Si": 12}, "structure": {"method": "A learned potential's quench, last relaxed in r²SCAN+rVV10 by our DFT code.", "cubic_cell_side_angstrom": 10.521, "positions_angstrom": {"Al": [[10.47, 8.33, 8.6], [4.84, 3.03, 4.67], [8.72, 3.91, 1.88], [4.37, 5.77, 4.73], [4.92, 9.07, 8.91], [9.59, 0.59, 7.2], [3.4, 0.21, 5.44], [4.49, 7.25, 2.06], [2.56, 3.07, 5.74], [2.13, 6.99, 10.3], [5.75, 4.18, 1.74], [6.93, 1.59, 1.05], [0.92, 3.21, 3.19], [6.59, 10.0, 6.21], [7.95, 5.85, 8.84], [10.0, 3.48, 5.9], [6.99, 7.95, 0.53], [10.24, 8.77, 1.24]], "Hf": [[3.69, 5.27, 7.66], [4.0, 9.88, 0.88], [1.25, 1.03, 1.16], [5.95, 9.61, 3.46], [9.24, 0.7, 3.6], [10.4, 6.44, 3.42], [8.72, 6.9, 6.15]], "N": [[6.39, 7.65, 2.33], [7.78, 0.96, 7.03], [3.83, 4.33, 5.63], [7.33, 0.38, 4.51], [1.08, 9.37, 7.51], [6.99, 8.26, 5.97], [7.58, 0.83, 9.95], [2.05, 9.66, 4.79], [3.99, 8.99, 2.89], [6.33, 3.17, 0.42], [3.31, 9.76, 9.39], [1.73, 5.51, 0.91]], "O": [[1.53, 9.56, 1.9], [10.06, 4.38, 3.08], [0.98, 3.24, 5.03], [3.16, 1.11, 1.1], [5.9, 10.2, 7.94], [7.09, 6.06, 7.2], [4.46, 5.31, 1.31], [7.18, 6.52, 10.19], [8.46, 6.7, 4.05], [5.7, 9.06, 10.5], [9.5, 4.62, 0.49], [4.51, 6.73, 6.21], [9.86, 7.14, 1.81], [10.19, 0.06, 0.33], [10.4, 7.93, 5.52], [0.66, 8.08, 10.2], [3.44, 7.73, 0.71], [3.48, 1.85, 4.82], [5.01, 10.06, 5.29], [9.44, 9.61, 2.68], [0.75, 3.87, 9.36], [1.52, 7.49, 3.4], [8.36, 2.11, 2.12], [7.35, 5.02, 2.29], [2.31, 3.38, 7.49], [6.04, 5.87, 4.32], [5.01, 4.61, 8.86], [0.58, 1.45, 3.08], [9.62, 5.13, 6.01], [7.69, 4.13, 8.77], [9.32, 7.03, 8.17], [5.91, 0.3, 1.89], [10.39, 2.28, 7.36], [2.5, 3.91, 2.96], [5.29, 7.56, 8.26], [3.55, 6.23, 3.24], [1.48, 1.25, 9.13], [6.19, 2.7, 5.68], [5.8, 2.24, 8.49], [8.84, 2.48, 5.05], [5.31, 3.26, 3.08], [8.51, 8.86, 0.29], [2.44, 6.35, 8.68], [0.83, 2.99, 1.23], [10.11, 0.01, 5.6], [2.93, 0.68, 7.05], [9.34, 9.86, 8.53]], "Si": [[7.44, 1.78, 5.52], [6.78, 1.0, 8.45], [1.14, 2.68, 8.38], [0.56, 4.37, 0.37], [5.97, 7.23, 6.85], [7.09, 6.35, 3.23], [2.28, 8.91, 3.28], [2.27, 10.42, 8.28], [0.75, 9.31, 5.81], [6.25, 3.61, 9.31], [2.97, 5.12, 2.04], [8.81, 10.26, 10.04]]}}, "density": {"method": "The volume that VASP's r²SCAN+rVV10 gave after the learned potential's quench.", "known_error": "It was 4% from the measured density (root mean square) in 45 oxide glasses and dense films.", "g_per_cm3": 4.27}, "thermal_conductivity": {"method": "Calculated by the harmonic theory of Allen and Feldman, in r²SCAN+rVV10 without spin, by our plane-wave PAW DFT code. That relaxed the cell's atoms again at its volume, to 0.003 eV/Å, and found its force constants by perturbation theory, at 500 eV and Γ. They were interpolated to 4×4×4 wavevectors, with the long-ranged forces of the Born charges. A mode's diffusivity sums its couplings to the others by the heat flux, and we gave that sum's delta function a Gaussian's standard deviation of 1.5 meV, which is four spacings of the lower half of the modes. The modes have Bose–Einstein statistics, and the structure is frozen at every temperature. Anharmonicity, the long free paths of sound waves, any electrons' heat and a film's interfaces are left out.", "known_error": "It usually reads low, and it failed its check on films. For about 55 bulk oxide glasses at room temperature, it gave a median 0.8 of the measured value, and 0.65 to 1.1 for eight in ten. About a quarter of those were measured as diffusivities, which we multiplied by our own heat capacities. For 19 oxide and nitride films the median was 0.8 too, but that range was 0.5 to 1.6, and it predicted the changes between one laboratory's films no better than assuming none. In–Zn and In–Ga–Zn oxides read 0.45 to 0.75, and no oxide of Hf or Zr could be checked. Other temperatures are nearly unchecked, and the cold values can be much lower still, as Si₃N₄'s was at 100 K.", "at_300_k_w_per_m_k": 0.87, "along_x_y_and_z_at_300_k_w_per_m_k": [0.863, 0.851, 0.895], "by_temperature_w_per_m_k": {"100 K": 0.375, "150 K": 0.557, "200 K": 0.693, "250 K": 0.794, "300 K": 0.87, "400 K": 0.971, "500 K": 1.03, "600 K": 1.07}}, "dielectric_response": {"method": "Perturbation theory in r²SCAN+rVV10 by our DFT code, on a shifted 2×2×2 mesh, with the ions' part from the harmonic modes at Γ. One soft mode can dominate that part in a cell.", "known_error": "These weren't themselves checked against measurements. In 356 oxide cells both constants were a median 2% above those of a method in VASP, whose static constant erred by about 25% against measured oxides. That one was 1.6 to 1.8 times too high for five of nine films with much La or Zr, and only 0.4 to 0.6 of the four highest measured constants, those of Nb₂O₅, SrTa₂O₆, LaLuO₃ and a bismuth borate.", "electronic_dielectric_constant": 3.22, "static_dielectric_constant": 9.99, "mean_born_charges_e": {"Al": 2.81, "Hf": 4.39, "N": -2.33, "O": -1.96, "Si": 3.23}}, "run_times": ["r²SCAN+rVV10 relaxation, perturbation theory with a field and Allen–Feldman sums in our DFT code (96 atoms): 428 s on 16 vCPUs (AMD EPYC)."]}